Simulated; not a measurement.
{"formula": "AuInS", "space_group": "P2_1/c", "property": "Seebeck coefficient against doping and temperature", "of": {"carriers": "holes"}, "method": {"name": "Boltzmann equation at a constant relaxation time, on r²SCAN's bands with spin–orbit coupling", "program": "The DFT code and BoltzTraP2 26.3.1", "known_error": "In our only tests with gaps over 1 eV in r²SCAN, on three oxides and TiCoSb, whose gaps reach 2.2 eV, it fell short of all 14 measured coefficients, typically by a third."}, "notes": ["BoltzTraP2 interpolated the bands from 566 k-points that symmetry leaves distinct, and misses further points near the edges by about 1 meV.", "Each mass is that of one parabolic band with as many holes and the same conductivity or Seebeck coefficient. Those are of the holes alone, and count the undoped crystal's own among them.", "The values without an axis are for grains of all orientations side by side. In so low a symmetry the axes are the conductivity's principal ones, which are found anew at each doping and temperature.", "While one sign of carrier conducts, the coefficient depends on how the relaxation time changes with energy, and not on its length. The second set of values has scattering in proportion to the density of states, which in doped crystals missed measurements by more, nearly always falling short, and sometimes had the wrong sign.", "Doping only moves the Fermi level in the static crystal's bands, which is crude at 10²¹ per cm³. Phonon drag and polarons are left out, and whether the crystal can be so doped or so heated isn't calculated.", "The remaining notes are on the crystal's structure and ground state.", "The gap in r²SCAN is typically 20 to 30% too narrow, by our tests."], "caution": "Some of these results are doubtful; see the notes after them.", "values": {"net_doping_per_cm3": [1e+18, 1e+19, 1e+20, 1e+21], "seebeck_coefficient_microvolt_per_K": {"300 K": [505, 311, 151, 60], "600 K": [635, 438, 252, 101], "900 K": [649, 503, 309, 134]}, "seebeck_coefficient_with_scattering_by_density_of_states_microvolt_per_K": {"300 K": [429, 236, 71, 5], "600 K": [532, 336, 150, 25], "900 K": [547, 404, 212, 55]}, "seebeck_coefficient_by_axis_microvolt_per_K": {"best conducting": {"300 K": [502, 307, 144, 61], "600 K": [630, 433, 247, 102], "900 K": [671, 501, 308, 135]}, "second": {"300 K": [514, 321, 165, 55], "600 K": [644, 447, 259, 95], "900 K": [650, 503, 308, 126]}, "third": {"300 K": [502, 308, 152, 69], "600 K": [646, 449, 264, 118], "900 K": [466, 520, 330, 158]}}, "conductivity_over_relaxation_time_1e18_per_ohm_m_s": {"300 K": [0.067, 0.67, 6.4, 47], "600 K": [0.056, 0.56, 5.3, 40], "900 K": [0.046, 0.43, 4.2, 33]}, "conductivity_over_relaxation_time_by_axis_1e18_per_ohm_m_s": {"best conducting": {"300 K": [0.13, 1.3, 12, 83], "600 K": [0.1, 1.0, 9.9, 72], "900 K": [0.083, 0.8, 7.7, 60]}, "second": {"300 K": [0.057, 0.57, 5.7, 47], "600 K": [0.052, 0.52, 5.1, 39], "900 K": [0.043, 0.41, 4.0, 32]}, "third": {"300 K": [0.012, 0.12, 1.1, 9.1], "600 K": [0.01, 0.1, 1.0, 8.1], "900 K": [0.011, 0.087, 0.85, 7.2]}}, "undoped_seebeck_coefficient_microvolt_per_K": {"600 K": -33, "900 K": -110}, "undoped_seebeck_coefficient_with_scattering_by_density_of_states_microvolt_per_K": {"600 K": 26, "900 K": -180}, "undoped_seebeck_coefficient_by_axis_microvolt_per_K": {"best conducting": {"600 K": 402, "900 K": 168}, "second": {"600 K": 59, "900 K": -110}, "third": {"600 K": -870, "900 K": -602}}, "undoped_conductivity_over_relaxation_time_1e18_per_ohm_m_s": {"600 K": 0.00021, "900 K": 0.016}, "undoped_conductivity_over_relaxation_time_by_axis_1e18_per_ohm_m_s": {"best conducting": {"600 K": 0.00028, "900 K": 0.021}, "second": {"600 K": 0.00018, "900 K": 0.015}, "third": {"600 K": 0.00017, "900 K": 0.012}}, "undoped_carriers_of_each_sign_per_cm3": {"600 K": 1800000000000000.0, "900 K": 1.6e+17}, "fermi_level_below_the_valence_band_top_eV": {"300 K": [-0.08, -0.02, 0.06, 0.21], "600 K": [-0.24, -0.12, 0.01, 0.19], "900 K": [-0.43, -0.25, -0.07, 0.15]}, "conductivity_mass_in_electron_masses": {"300 K": [0.42, 0.42, 0.44, 0.61], "600 K": [0.51, 0.51, 0.53, 0.71], "900 K": [0.65, 0.65, 0.67, 0.85]}, "seebeck_mass_in_electron_masses": {"300 K": [1.1, 1.1, 1.3, 2.0], "600 K": [1.5, 1.5, 1.6, 1.8], "900 K": [1.7, 1.7, 1.7, 1.7]}, "highest_power_factor_over_relaxation_time_1e10_W_per_m_K2_s": {"300 K": 20, "600 K": 47, "900 K": 63}, "doping_at_that_power_factor_per_cm3": {"300 K": 5e+20, "600 K": 5e+20, "900 K": 6e+20}, "seebeck_coefficient_at_that_power_factor_microvolt_per_K": {"300 K": 87, "600 K": 148, "900 K": 172}, "with_a_coefficient_of_at_least_100_microvolt_per_K": {"highest_power_factor_over_relaxation_time_1e10_W_per_m_K2_s": {"300 K": 19}, "doping_at_that_power_factor_per_cm3": {"300 K": 3e+20}, "seebeck_coefficient_at_that_power_factor_microvolt_per_K": {"300 K": 100}}, "gap_of_these_bands_eV": 1.14}, "structure": {"cell": {"a": 6.608, "b": 6.419, "c": 7.206, "beta": 114.58}, "sites": [["Au", "4e", 0.2342, 0.2417, 0.2561], ["In", "4e", 0.3674, 0.6139, 0.1963], ["S", "4e", 0.1397, 0.6263, 0.8017]], "relaxed_in": "r²SCAN", "starting_structure": "a calculated one from the Alexandria database"}, "ground_state": {"method": "r²SCAN", "program": "dft", "energy_above_hull_meV_per_atom": 42, "magnetic_order": "none"}, "notes_on_the_results": {"notes": ["The undoped crystal's own electrons and holes change the coefficient by 10 μV/K or more up to 10¹⁸ per cm³ at 900 K, and the second set's often at heavier doping and lower temperature too. Those values hang on the gap, and on giving electrons and holes the same relaxation time. r²SCAN usually makes a gap too narrow. HSE06 gives these bands a gap of 1.37 eV.", "The bands have a gap of 1.14 eV, against a gap of 1.13 eV without spin–orbit coupling.", "Within 0.3 eV of their top, the valence bands have maxima at a point near k = (0.27, 0, −0.55) (2 valleys), at a point near k = (0.5, 0.33, 0) (2 valleys, 0.10 eV lower), at a point near k = (0.25, 0, −0.03) (2 valleys, 0.15 eV lower) and at a point near k = (0.3, 0, 0.07) (2 valleys, 0.24 eV lower). Here k is in the reciprocal axes of the conventional cell. Valleys with a barrier of under 15 meV between them count as one.", "The undoped values hang on the gap, and the coefficient above all on the assumption that electrons and holes have the same relaxation time. At 600 K the two sets disagree even in its sign, so the bands alone don't settle it. At 600 K they hold only for a perfect crystal, since a real one's defects can outnumber so few carriers. At 600 K the coefficient can be tens of μV/K off, since the sums count no state over 18 kT from the Fermi level. At 300 K the gap is too wide for the sums to give them.", "The highest power factor is sought among the dopings of 10¹⁷ to 10²¹ per cm³ that give the coefficient the carriers' own sign, and leave the Fermi level within 0.5 eV of the gap. At 300 K its coefficient is under 100 μV/K in size, so the carriers' own conduction of heat would leave a poor thermoelectric."]}, "run_times": {"this_property": ["r²SCAN+SOC single point with band energies, 5 runs (12 atoms, 36 k-points): from 23 s (bands at 48 k-points) to 2.2 min (bands at 235 k-points) on 16 vCPUs (Intel Xeon), summing to 4.8 min.", "BoltzTraP2, band interpolation and Boltzmann transport (12 atoms, 12 bands, 566 irreducible k-points): 17 s on 4 vCPUs (Intel Xeon).", "BoltzTraP2, band interpolation and search for valleys (12 atoms, 12 bands, 566 irreducible k-points): 15 s on 4 vCPUs (Intel Xeon).", "Together these used 80 vCPU-minutes."]}}